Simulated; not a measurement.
{"formula": "Cs3Y2PaS6", "space_group": "C2/m", "property": "Bader charges", "method": {"name": "r²SCAN+rVV10, with Bader's analysis of the density", "program": "our DFT code", "known_error": "In our tests on over 100 crystals, our DFT code's and VASP's mean charges of an element differed by 0.01 e in the median, and by about 0.3 e at most, in perchlorates, where our DFT code's match a calculation with all the electrons."}, "notes": ["A Bader charge is not an oxidation state: in a salt it's usually smaller, and in an alloy it also counts how the atoms share the space.", "Our own script averages the atoms' charges, and gives any maximum of the density on a bond between two like atoms of a non-metal or metalloid to those atoms.", "Electrons between the atoms, as in an electride, count as an atom's unless the density has a maximum there.", "The values leave out spin–orbit coupling.", "The remaining notes are on the crystal's structure and ground state.", "Few compounds of Pa have been made, so a missing competing phase is likelier than usual.", "A partly filled 5f shell has several states in r²SCAN, and a calculation can end in one that is up to 0.1 eV per atom above the lowest, with another gap and another ranking of the magnetic orders.", "r²SCAN puts the filled 5f levels of protactinium too high and the empty ones too low, which can close a gap.", "r²SCAN+rVV10 can give a metal moments that are too large, or that the real one lacks, and can choose the wrong order."], "caution": "The crystal's structure or ground state is in some doubt; see the notes after the results.", "structure": {"cell": {"a": 7.036, "b": 12.187, "c": 8.377, "beta": 106.26}, "sites": [["Cs", "2a", 0, 0, 0], ["Cs", "4g", 0, 0.3321, 0], ["Y", "4h", 0, 0.1666, 0.5], ["Pa", "2d", 0, 0.5, 0.5], ["S", "4i", 0.2291, 0, 0.6849], ["S", "8j", 0.2278, 0.3337, 0.6844]], "relaxed_in": "r²SCAN+rVV10", "starting_structure": "a calculated one from the Alexandria database"}, "values": {"mean_charges_e": {"Cs": 0.74, "Y": 1.97, "Pa": 2.16, "S": -1.39}, "mean_basin_volumes_Å3": {"Cs": 35.0, "Y": 15.1, "Pa": 21.0, "S": 31.4}}, "ground_state": {"method": "r²SCAN+rVV10", "program": "our DFT code", "energy_above_hull_meV_per_atom": 23, "magnetic_order": "antiferromagnetic"}, "notes_on_the_results": {"notes": ["The remaining notes are on the crystal's structure and ground state.", "The ground state's moments on protactinium are the spins alone, without the orbital moments that spin–orbit coupling brings. The real moments on protactinium, and their order, may be quite different, or they may vanish."]}, "run_times": {"this_property": ["Our DFT code, r²SCAN+rVV10 single point with Bader charges (24 atoms, 147 k-points, spin-polarised): 2.4 min on 16 vCPUs (Intel Xeon)."]}}